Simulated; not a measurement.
{"formula": "Th3Si2", "space_group": "P4/mbm", "property": "relaxed structure and ground state", "method": {"name": "r²SCAN", "program": "VASP 6.6.1", "in_general": "The crystal is relaxed with density functional theory in VASP, a plane-wave PAW code, using r²SCAN, a meta-GGA functional, with spin. DFT starts from a learned potential's guess (PET-MAD or PET-OMat) where that lies near the starting structure, and from the starting structure too where the guess goes far. A few collinear magnetic orders are tried wherever a moment survives, and the relaxation keeps the starting symmetry unless such an order lowers it. All this is at 0 K, for perfectly ordered crystals, without zero-point energy, spin–orbit coupling, a Hubbard U or long-range dispersion forces. VASP gives the energies, forces and stresses, and our own optimiser moves the atoms and the cell, with the stress corrected for the finite cutoff."}, "notes": ["Thorium has no stable isotope, so this crystal is radioactive."], "values": {"volume_Å3_per_atom": 25.75, "density_g_per_cm3": 9.7, "formation_energy_eV_per_atom": -0.684, "cohesive_energy_eV_per_atom": 6.11, "band_gap_eV": 0.0, "magnetic_order": "none"}, "structure": {"cell": {"a": 7.86, "c": 4.168}, "sites": [["Th", "2a", 0, 0, 0], ["Th", "4h", 0.1805, 0.6805, 0.5], ["Si", "4g", 0.3874, 0.8874, 0]], "relaxed_in": "r²SCAN", "starting_structure": "a calculated one from the Materials Project", "before_relaxation": {"space_group": "P4/mbm", "cell": {"a": 7.867, "c": 4.156}, "sites": [["Th", "2a", 0, 0, 0], ["Th", "4h", 0.1811, 0.6811, 0.5], ["Si", "4g", 0.3875, 0.8875, 0]]}}, "notes_on_the_results": {"notes": ["Relaxed Th₃Si₂: space group P4/mbm, 10 atoms in the primitive cell, 25.75 Å³ per atom, 9.70 g/cm³", "Neighbours: Th1 has 4 Si at 3.17 Å and 8 Th at 3.56 Å. Th2 has 6 Si (2 at 3.10 and 4 at 3.15 Å) and 11 Th (4 at 3.56 and 7 at 4.01 to 4.17 Å). Si has 1 Si at 2.50 Å and 8 Th (2 at 3.10, 4 at 3.15 and 2 at 3.17 Å).", "Formation energy: −0.684 eV per atom, from fcc Th (space group Fm-3m) and Si (space group Fd-3m).", "Cohesive energy: 6.11 eV per atom, from free atoms. The elements' own are Th 5.92, Si 4.67. These all leave out spin–orbit coupling, which usually lowers a free atom's energy more than a bound one's, and so would probably lower the crystal's cohesive energy. Th's measured enthalpy of sublimation is 6.2 eV (the OECD NEA's Chemical Thermodynamics). The method's error in an element's own can carry over to a compound's.", "Magnetism: no moments. No lower state came from starting with parallel spins.", "Band gap (r²SCAN): none, so it is a metal. The density of states at the Fermi level, averaged over about 0.1 eV, is 0.85 per eV per atom."]}, "run_times": {"this_calculation": ["The learned potential PET-MAD, first guess at the structure, which DFT may not use (10 atoms): 13 s on 4 vCPUs (AMD EPYC).", "VASP, r²SCAN single point, 4 runs (10 atoms): from 2.1 min (90 k-points, light settings) to 5.3 min (90 k-points, spin-polarised, light settings) on 4 vCPUs (AMD EPYC), summing to 13 min.", "The learned potential PET-OMat, finite-difference Hessian to precondition DFT's relaxation (10 atoms): 9 s on 4 vCPUs (AMD EPYC).", "VASP, r²SCAN relaxation (10 atoms, 80 k-points, 3 steps): 2.3 min on 16 vCPUs (Intel Xeon).", "VASP, r²SCAN single point with band energies (10 atoms, 180 k-points, bands at 72 k-points): 4.2 min on 16 vCPUs (Intel Xeon).", "Together these used 2.7 vCPU-hours."]}}